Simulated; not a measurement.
{"material": "amorphous SiO₂/largely crystalline HfO₂ with an oxide layer of 75% Al and 25% Pb", "family": "dipole layers between amorphous silica and largely crystalline hafnia", "design": {"dopant": "Pb", "codopant": "Al", "share": 75}, "added_cations_1e14_per_cm2": {"Al": 5.44, "Pb": 1.81}, "method": "Learned potentials made this structure. NEP89 quenched the two films, and PET-MAD relaxed them, and then, with every mass set to 25 u, melted the middle of the stack at 5000 K, held it at 3200 K for 4.5 ps, cooled it to 1400 K in 9 ps and then to 100 K, and relaxed it. r²SCAN at 500 eV (PAW, Γ point, dipole correction) then relaxed it for up to 12 steps, towards 0.12 eV/Å. Atoms tagged 0 stayed where the potentials put them, and those tagged 2 moved as one body. The undoped stacks' and crystalline oxides' values were calculated beforehand in the DFT code, with the same PAW files. A threshold shift is the vacuum step of a blank, which is the same stack with a layer of HfO₂, less this stack's.", "check_against_measurements": "This method missed its check: for six elements, differences between mean shifts were 0.32 V off, where 0.25 was allowed and predicting no change gives 0.44. That supports a large change's direction, and not its size. The other quantities are unchecked. Measured with Al alone, in other stacks: +40 mV for each 10¹⁴/cm² (Suarez-Segovia et al., IEEE Electron Device Letters), and +0.12 V for 0.56 nm of its oxide (Zheng et al., IEEE Transactions on Electron Devices, 2022). No measured shift was compared for Pb.", "limits": "There is no silicon channel, gate metal or fixed charge, and the layer was put at the interface by hand. The potentials have no explicit long-range electrostatics. PET-MAD's energies favour large dipoles more than r²SCAN's do, so it probably exaggerates differences between layers. The slab's free faces can set its gap. The melt's height is fixed by an assumed volume for each oxide, which the added thickness mostly repeats.", "note": "This is one small glass. Its step scatters from glass to glass by 0.6 to 1.2 V, depending on the layer, so only the mean of many is a prediction. A state's shares are as the DFT code divides it among the atoms, and another division would give other shares.", "zero_of_the_shifts": "The blank only adds HfO₂ to HfO₂, which should shift nothing, yet its vacuum step lies 0.26 ± 0.05 V from that of the stack with no layer, for an unknown cause. So the zero of these shifts is unsure by about that much, and those from the blank were mostly more negative than the measured ones. This layer's mean shift is negative from the blank and positive from the stack with no layer, so the calculation doesn't show which way it moves a threshold.", "threshold_shift_of_all_cells_V": {"mean": -0.208, "standard_error": 0.081, "cells": 128, "mean_from_the_stack_with_no_layer": 0.057}, "r2SCAN": {"vacuum_step_hafnia_less_silica_eV": -1.478, "slab_gap_eV": 3.928, "highest_filled_state_shares": {"O": 0.94, "Si": 0.0, "Hf": 0.05, "Pb": 0.0, "Al": 0.01}, "lowest_empty_state_shares": {"O": 0.41, "Si": 0.01, "Hf": 0.08, "Pb": 0.49, "Al": 0.01}, "threshold_shift_V": -0.199, "largest_force_left_eV_per_angstrom": 0.093, "dopants": {"Al": {"effective_coordination_number": 4.08, "oxygen_bond_angstrom": 1.782, "share_of_its_oxygens_on_Si": 0.53, "share_of_its_oxygens_on_Hf": 0.47}, "Pb": {"effective_coordination_number": 3.53, "oxygen_bond_angstrom": 2.43, "share_of_its_oxygens_on_Si": 0.12, "share_of_its_oxygens_on_Hf": 1.0}}, "Si_O_Si_bridges": 41, "oxygens_on_one_Si": 14, "O_O_bonds": 0}, "structure_from_the_learned_potentials": {"cell_angstrom": [10.5, 10.5, 29.0], "elements": "O O O O Si O O Si Si Si O O Si O O O O Si Si O O O O O Si Si O Si O O O O O Si Si Si O Si Si Si Si O O O O O O Si O O O O O O O O O O Si Si Si O O Si O O Si O O O Si O O O Hf O O Hf O O O Hf O O Hf O Hf Hf O O O O Hf Hf Hf O O O Hf Hf O O O O O O O Hf Hf Hf Hf O O Hf Hf O O O O Hf O O Hf Hf O Hf O Hf O O O Hf O O O O O O Hf O O O O O Pb Al Al O Al O O Al Pb O Al Al O O O O O O O", "tags": "0100101111100111011011101001101010000000011100100110101000010000011011102121121212222122211211122112222222111111122211111211211212121212222212111111111111111111111", "positions_angstrom": [[6.782, 2.084, 7.57], [10.204, 7.808, 10.474], [2.41, 1.189, 8.368], [6.141, 0.869, 5.33], [0.819, 6.952, 11.372], [6.708, 7.78, 6.599], [4.93, 7.824, 11.947], [10.369, 2.049, 10.959], [10.129, 4.901, 9.806], [6.546, 7.928, 12.295], [7.68, 3.742, 13.366], [4.824, 8.987, 5.451], [7.979, 6.825, 7.017], [5.239, 2.342, 12.044], [4.456, 5.977, 10.233], [0.833, 5.464, 10.723], [10.348, 5.186, 8.252], [2.359, 0.529, 9.83], [8.684, 7.305, 9.987], [9.706, 1.882, 7.973], [1.318, 1.303, 10.855], [6.844, 6.534, 13.027], [8.747, 5.67, 10.221], [5.014, 4.557, 7.767], [4.802, 2.062, 10.539], [10.426, 5.354, 6.637], [1.465, 5.712, 6.185], [7.474, 10.099, 16.882], [2.073, 9.473, 9.456], [2.702, 5.34, 8.463], [10.146, 3.327, 10.032], [10.083, 3.88, 6.08], [10.157, 2.627, 12.456], [9.359, 0.531, 8.807], [7.016, 2.098, 5.957], [4.957, 0.007, 6.059], [5.346, 5.989, 5.509], [6.513, 0.741, 8.427], [1.21, 9.049, 8.091], [5.143, 7.518, 6.118], [9.977, 2.309, 6.426], [7.493, 7.952, 10.894], [0.222, 8.081, 15.13], [0.212, 6.894, 12.85], [9.336, 6.486, 6.141], [7.905, 10.429, 8.446], [3.725, 0.827, 10.613], [2.366, 6.455, 7.336], [0.948, 1.643, 6.091], [6.805, 9.26, 13.198], [6.07, 1.332, 9.842], [7.331, 5.355, 7.206], [0.962, 5.492, 14.986], [8.602, 1.874, 5.617], [4.18, 3.395, 9.829], [1.222, 7.476, 7.881], [6.362, 3.542, 5.557], [3.753, 7.246, 6.982], [2.174, 0.802, 6.771], [3.853, 6.629, 11.642], [5.979, 4.816, 6.487], [10.334, 9.829, 8.366], [5.356, 10.391, 7.656], [4.13, 4.898, 9.084], [1.809, 9.721, 6.743], [2.391, 7.39, 11.404], [8.924, 2.592, 13.51], [3.577, 0.885, 5.951], [9.368, 0.912, 10.378], [2.324, 2.97, 14.379], [10.459, 6.639, 14.428], [8.545, 7.534, 8.337], [7.679, 5.641, 21.843], [4.631, 2.706, 17.299], [2.428, 6.76, 22.14], [0.184, 9.275, 17.951], [6.545, 5.141, 15.576], [9.43, 1.508, 22.141], [9.923, 2.657, 19.229], [7.677, 8.167, 21.651], [0.211, 5.564, 19.231], [4.178, 4.176, 23.24], [4.169, 2.92, 21.657], [5.928, 8.133, 23.603], [2.427, 1.511, 22.141], [9.224, 0.372, 19.917], [5.93, 6.759, 22.135], [4.177, 9.426, 23.238], [2.43, 5.326, 23.67], [6.493, 1.616, 14.863], [3.194, 4.194, 19.312], [0.675, 8.166, 21.654], [7.995, 9.217, 19.87], [1.041, 3.874, 19.27], [4.139, 2.264, 19.15], [5.931, 5.325, 23.663], [0.676, 2.917, 21.658], [5.975, 1.95, 19.969], [0.799, 2.602, 15.687], [5.929, 1.509, 22.14], [9.429, 2.881, 23.611], [2.425, 8.133, 23.609], [5.928, 0.073, 23.666], [2.429, 0.075, 23.667], [4.177, 0.394, 21.847], [7.677, 2.917, 21.655], [5.921, 6.45, 20.066], [7.899, 2.256, 19.18], [6.153, 3.117, 16.244], [0.674, 0.462, 19.114], [4.273, 9.175, 16.716], [1.957, 9.504, 19.718], [7.353, 3.656, 17.924], [0.678, 9.422, 23.238], [7.679, 9.421, 23.236], [9.429, 0.072, 23.668], [2.614, 9.794, 15.807], [9.474, 2.899, 15.0], [7.729, 8.877, 17.91], [0.818, 7.584, 19.147], [9.33, 7.648, 19.905], [7.679, 0.392, 21.849], [4.092, 9.4, 19.864], [4.154, 6.036, 19.284], [9.427, 8.13, 23.606], [0.593, 9.773, 15.997], [5.211, 5.584, 17.676], [7.68, 4.175, 23.236], [1.816, 6.887, 17.522], [9.427, 5.324, 23.665], [4.24, 8.057, 18.431], [0.679, 4.174, 23.242], [0.777, 1.188, 17.205], [5.927, 2.884, 23.608], [8.133, 1.247, 13.125], [0.679, 0.39, 21.848], [0.68, 5.639, 21.849], [2.427, 2.884, 23.613], [9.43, 6.758, 22.136], [4.17, 8.169, 21.653], [2.197, 1.763, 19.861], [4.177, 5.643, 21.848], [4.826, 7.671, 15.667], [8.997, 6.088, 14.733], [7.473, 6.023, 18.283], [7.55, 5.457, 14.121], [7.394, 0.054, 14.208], [3.642, 5.462, 12.753], [1.888, 5.538, 16.449], [5.022, 3.53, 14.425], [0.726, 0.791, 14.622], [6.175, 2.661, 13.411], [2.71, 0.775, 13.626], [2.491, 6.862, 20.107], [3.472, 4.35, 14.101], [5.013, 6.017, 15.997], [1.33, 3.948, 17.202], [6.056, 9.592, 20.096], [5.985, 10.046, 16.257], [8.486, 10.123, 15.594], [3.462, 5.255, 15.643], [7.602, 1.024, 17.687], [4.072, 0.312, 18.456]]}, "structure_after_r2SCAN": {"cell_angstrom": [10.5, 10.5, 29.0], "elements": "O O O O Si O O Si Si Si O O Si O O O O Si Si O O O O O Si Si O Si O O O O O Si Si Si O Si Si Si Si O O O O O O Si O O O O O O O O O O Si Si Si O O Si O O Si O O O Si O O O Hf O O Hf O O O Hf O O Hf O Hf Hf O O O O Hf Hf Hf O O O Hf Hf O O O O O O O Hf Hf Hf Hf O O Hf Hf O O O O Hf O O Hf Hf O Hf O Hf O O O Hf O O O O O O Hf O O O O O Pb Al Al O Al O O Al Pb O Al Al O O O O O O O", "tags": "0100101111100111011011101001101010000000011100100110101000010000011011102121121212222122211211122112222222111111122211111211211212121212222212111111111111111111111", "positions_angstrom": [[6.782, 2.084, 7.57], [10.275, 7.81, 10.431], [2.41, 1.189, 8.368], [6.141, 0.869, 5.33], [0.927, 6.965, 11.286], [6.708, 7.78, 6.599], [5.016, 7.901, 11.854], [10.387, 2.038, 10.935], [10.139, 4.908, 9.807], [6.627, 8.02, 12.23], [7.83, 3.811, 13.295], [4.824, 8.987, 5.451], [7.979, 6.825, 7.017], [5.281, 2.282, 12.046], [4.56, 6.019, 10.145], [0.873, 5.455, 10.693], [10.348, 5.186, 8.252], [2.375, 0.52, 9.817], [8.739, 7.335, 9.973], [9.706, 1.882, 7.973], [1.336, 1.309, 10.815], [6.948, 6.608, 12.908], [8.782, 5.706, 10.247], [5.014, 4.557, 7.767], [4.818, 2.064, 10.54], [10.426, 5.354, 6.637], [1.465, 5.712, 6.185], [7.816, 9.845, 16.746], [2.087, 9.469, 9.447], [2.702, 5.34, 8.463], [10.118, 3.335, 10.052], [10.083, 3.88, 6.08], [10.219, 2.556, 12.452], [9.359, 0.531, 8.807], [7.016, 2.098, 5.957], [4.957, 0.007, 6.059], [5.346, 5.989, 5.509], [6.513, 0.741, 8.427], [1.21, 9.049, 8.091], [5.143, 7.518, 6.118], [9.977, 2.309, 6.426], [7.579, 8.061, 10.844], [0.459, 8.068, 15.113], [0.441, 6.963, 12.804], [9.336, 6.486, 6.141], [7.905, 10.429, 8.446], [3.738, 0.826, 10.606], [2.366, 6.455, 7.336], [0.948, 1.643, 6.091], [6.877, 9.331, 13.161], [6.078, 1.342, 9.835], [7.331, 5.355, 7.206], [1.092, 5.466, 14.929], [8.602, 1.874, 5.617], [4.178, 3.409, 9.862], [1.222, 7.476, 7.881], [6.362, 3.542, 5.557], [3.753, 7.246, 6.982], [2.174, 0.802, 6.771], [3.956, 6.7, 11.53], [5.979, 4.816, 6.487], [10.334, 9.829, 8.366], [5.356, 10.391, 7.656], [4.13, 4.898, 9.084], [1.809, 9.721, 6.743], [2.492, 7.405, 11.221], [8.998, 2.62, 13.501], [3.577, 0.885, 5.951], [9.375, 0.904, 10.379], [2.507, 3.036, 14.25], [10.649, 6.663, 14.363], [8.545, 7.534, 8.337], [7.986, 5.806, 21.642], [4.687, 2.836, 17.14], [2.734, 6.925, 21.939], [0.384, 9.306, 17.812], [6.708, 5.296, 15.415], [9.736, 1.674, 21.94], [10.162, 2.661, 19.129], [7.984, 8.332, 21.45], [0.49, 5.61, 19.067], [4.484, 4.341, 23.039], [4.476, 3.085, 21.456], [6.234, 8.298, 23.402], [2.734, 1.676, 21.94], [9.614, 0.316, 19.872], [6.236, 6.924, 21.934], [4.483, 9.59, 23.037], [2.737, 5.491, 23.469], [6.537, 1.705, 14.921], [3.428, 4.297, 19.189], [0.981, 8.332, 21.453], [8.297, 9.271, 19.582], [1.292, 3.911, 19.155], [4.391, 2.36, 18.989], [6.237, 5.49, 23.463], [0.982, 3.082, 21.458], [6.255, 2.055, 19.77], [0.974, 2.642, 15.555], [6.235, 1.674, 21.939], [9.735, 3.046, 23.411], [2.732, 8.298, 23.408], [6.234, 0.238, 23.466], [2.735, 0.24, 23.467], [4.484, 0.559, 21.647], [7.984, 3.082, 21.455], [6.192, 6.572, 19.847], [8.169, 2.164, 18.974], [6.192, 3.335, 16.085], [0.951, 0.494, 18.97], [4.523, 9.293, 16.512], [2.277, 9.572, 19.474], [7.625, 3.353, 17.563], [0.984, 9.587, 23.038], [7.985, 9.586, 23.036], [9.735, 0.237, 23.467], [2.82, 9.876, 15.694], [9.603, 2.886, 14.968], [7.937, 8.503, 17.656], [1.1, 7.628, 18.953], [9.598, 7.658, 19.723], [7.985, 0.557, 21.649], [4.408, 9.471, 19.644], [4.406, 6.118, 19.085], [9.734, 8.295, 23.405], [0.779, 9.835, 15.85], [5.453, 5.596, 17.486], [7.986, 4.34, 23.036], [2.137, 6.876, 17.394], [9.733, 5.489, 23.465], [4.534, 8.15, 18.187], [0.985, 4.338, 23.042], [0.974, 1.223, 17.054], [6.233, 3.049, 23.407], [8.031, 1.359, 13.14], [0.985, 0.555, 21.648], [0.986, 5.804, 21.649], [2.733, 3.049, 23.412], [9.736, 6.923, 21.936], [4.476, 8.334, 21.453], [2.486, 1.842, 19.682], [4.484, 5.808, 21.648], [4.925, 7.773, 15.446], [9.155, 6.166, 14.579], [7.803, 6.082, 18.195], [7.702, 5.54, 13.97], [7.397, 0.076, 14.29], [3.729, 5.547, 12.637], [2.113, 5.518, 16.332], [5.218, 3.652, 14.206], [0.917, 0.844, 14.478], [6.365, 2.618, 13.322], [2.931, 0.873, 13.502], [2.806, 7.017, 19.919], [3.656, 4.406, 13.95], [5.189, 6.148, 15.834], [1.567, 3.941, 17.088], [6.372, 9.632, 19.87], [6.391, 9.958, 15.965], [8.804, 10.132, 15.479], [3.671, 5.301, 15.496], [7.994, 0.486, 17.901], [4.405, 0.399, 18.254]]}, "run_times": ["melt and quench of 2 cells with the learned potential PET-MAD, 64 runs (163 atoms): 2,264 to 5,360 s each on 4 vCPUs (AMD EPYC, Intel Xeon).", "r²SCAN relaxation, 128 runs (163 atoms): 98 to 851 s each on 16 vCPUs (AMD EPYC, Intel Xeon).", "HSE06 single point, 4 runs (163 atoms): 408 to 839 s each on 16 vCPUs (AMD EPYC, Intel Xeon)."]}